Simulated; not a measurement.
{"formula": "Ta3Co5B2", "space_group": "P4/mbm", "property": "relaxed structure and formation energy", "method": {"name": "r²SCAN", "program": "dft", "known_error": "On magnetic metals in our tests, it missed measured formation enthalpies by 0.08 eV per atom and volumes by 2% on average. Its competing phases and elements may have used one too. Put on one zero, their energies agreed within 0.13 meV per atom in nine of ten, but about one magnetic run in fifty ended in another state."}, "notes": ["A learned potential took the relaxation's first steps, and DFT finished it. No distortion of lower symmetry was looked for, except any that an order of spins or orbitals brings, so the crystal may be unstable against one.", "The values with spin–orbit coupling rest on a further run, with no atom moved and the spins started along c. All the others leave it out.", "The hull is built from a list of measured and predicted phases of these elements, in the same method. Most of those were relaxed by a learned potential and then loosely by DFT, which in a few left the potential's cell as it was.", "In our tests the cohesive energies of 22 transition metals missed by 0.4 eV per atom on average, and a compound carries its elements' errors in proportion.", "A label such as Ta1 counts that element's sites, in the structure's order.", "The formation energy is relative to bcc Ta, ferromagnetic fcc Co (lower in r²SCAN than its usual form) and α-rhombohedral B.", "Our list of phases has no other structure of this formula, so none was compared.", "r²SCAN puts the magnetic metals Cr, Fe and Co too low in energy beside many of their compounds, so one that has been made can seem unstable, most of all where that element is among its competing phases. In our tests, the formation energies of CoSb, Co₂P, Zr₂Co, HfCo₂, FeGe, FeSi and Cr₃Si lay about 0.1 to 0.2 eV per atom above measured ones, but those of Pt's alloys with Cr or Fe (CrPt₃, FePt, FePt₃ and Fe₃Pt) lay about as far below.", "r²SCAN can give a metal moments that are too large, or that the real one lacks, and can choose the wrong order."], "caution": "Some of these results are doubtful; see the notes after them.", "structure": {"cell": {"a": 8.777, "c": 2.987}, "sites": [["Ta", "2a", 0, 0, 0], ["Ta", "4g", 0.1758, 0.6758, 0], ["Co", "2c", 0, 0.5, 0.5], ["Co", "8j", 0.0682, 0.2226, 0.5], ["B", "4g", 0.3819, 0.8819, 0]], "relaxed_in": "r²SCAN", "before_relaxation": {"source": "a calculated one from the Materials Project", "space_group": "P4/mbm", "cell": {"a": 8.398, "c": 3.248}, "sites": [["Ta", "2a", 0, 0, 0], ["Ta", "4g", 0.1751, 0.6751, 0], ["Co", "2c", 0, 0.5, 0.5], ["Co", "8j", 0.0696, 0.2204, 0.5], ["B", "4g", 0.3819, 0.8819, 0]]}}, "values": {"formation_energy_eV_per_atom": -0.371, "energy_above_hull_meV_per_atom": 39, "cohesive_energy_eV_per_atom": 6.36, "band_gap_eV": 0.0, "states_at_fermi_level_per_eV_per_atom": 0.26, "unenhanced_sommerfeld_coefficient_mJ_per_K2_per_mol_of_atoms": 0.62, "density_g_per_cm3": 12.4, "volume_Å3_per_atom": 11.51, "magnetic_order": "antiferromagnetic", "kind_of_order_is_decided_in_this_method": true, "net_moment_μB_per_formula_unit": 0.0, "formation_energy_with_spin_orbit_eV_per_atom": -0.373, "band_gap_with_spin_orbit_eV": 0.0, "states_at_fermi_level_with_spin_orbit_per_eV_per_atom": 0.27, "dimensions_of_bonding": 3, "is_polar": false, "nearest_neighbours_Å": {"Co–B": 2.09, "Ta–Co": 2.53, "Ta–B": 2.56}, "neighbours": {"Ta1": "8 Co at 2.53 Å and 6 Ta (2 at 2.99 and 4 at 3.24 Å)", "Ta2": "3 B (1 at 2.56 and 2 at 2.63 Å), 10 Co (2 at 2.64, 4 at 2.73 and 4 at 2.76 Å) and 4 Ta (2 at 2.99 and 2 at 3.24 Å)", "Co1": "4 B at 2.09 Å, 4 Co at 2.51 Å and 4 Ta at 2.64 Å", "Co2": "2 B at 2.09 Å (91° apart), 2 Co at 2.51 and 2.60 Å and 6 Ta (2 at 2.53, 2 at 2.73 and 2 at 2.76 Å)", "B": "6 Co at 2.09 Å and 3 Ta (1 at 2.56 and 2 at 2.63 Å)"}, "lowest_mixture_of_other_formulas": [{"formula": "TaCoB", "space_group": "P-62m", "share_of_atoms": 0.6, "formation_energy_eV_per_atom": -0.614, "structure_is_by_analogy": true}, {"formula": "TaCo", "space_group": "Pm-3m", "share_of_atoms": 0.2, "formation_energy_eV_per_atom": -0.207, "structure_is_from": "the Materials Project"}, {"formula": "Co", "share_of_atoms": 0.2}], "energy_above_that_mixture_meV_per_atom": 39}, "notes_on_the_results": {"notes": ["The states at the Fermi level are averaged over about 0.1 eV. Its bands overlap so little that this average may be what gives it most of them, so they and the Sommerfeld coefficient are only rough.", "In its magnetic order, a distortion shifts atoms by up to 0.03 Å, which is averaged out in the structure that is given.", "It has no gap, as the valence and conduction bands overlap, by at least 0.19 eV.", "With spin–orbit coupling it has no gap, as the valence and conduction bands overlap by at least 0.17 eV. Without it there is none, as they overlap by at least 0.19 eV. The two overlaps come from different k-points, so a change in them needn't all be the coupling's."]}, "run_times": {"relaxation_and_ground_state": ["r²SCAN single point, 2 runs (20 atoms): 13 s (224 k-points, light settings) and 22 s (63 k-points, spin-polarised) on 4 vCPUs (AMD EPYC).", "r²SCAN single point, 19 runs (spin-polarised): from 11 s (20 atoms, 256 k-points, light settings) to 1.8 min (80 atoms, 96 k-points) on 16 vCPUs (AMD EPYC), summing to 12 min.", "r²SCAN relaxation, 6 runs (spin-polarised): from 21 s (20 atoms, 162 k-points, 4 steps) to 2.9 min (80 atoms, 54 k-points, 6 steps) on 16 vCPUs (AMD EPYC), summing to 7.2 min.", "r²SCAN single point, 5 runs (spin-polarised, light settings): from 36 s to 14 min (both of those: 20 atoms, 192 k-points) on 16 vCPUs (AMD EPYC), summing to 29 min.", "r²SCAN single point with band energies, 3 runs (80 atoms, 96 k-points, spin-polarised): from 2.2 min (bands at 7 k-points) to 3.9 min (bands at 39 k-points) on 16 vCPUs (AMD EPYC), summing to 8.7 min.", "r²SCAN single point with density of states (80 atoms, 32 k-points, 256-point k-mesh for the density of states, spin-polarised): 2.4 min on 16 vCPUs (AMD EPYC).", "r²SCAN+SOC single point with density of states (80 atoms, 32 k-points, 256-point k-mesh for the density of states): 4.0 h on 16 vCPUs (AMD EPYC).", "r²SCAN+SOC single point with band energies (80 atoms, 32 k-points, bands at 10 k-points): 2.7 h on 16 vCPUs (AMD EPYC).", "Together these used 124 vCPU-hours."]}}